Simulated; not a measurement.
{"material": "MoNi₃ on Si(110)", "family": "metallic compounds on silicon and germanium", "design": {"semiconductor": "Si", "face": "(110)", "contact": "MoNi3"}, "name": "MoNi₃ on Si(110)", "semiconductor": "Si", "semiconductor_face": "(110)", "contact": "MoNi3", "contact_structure": "relaxed from COD 1522820", "contact_space_group": "Pmmn", "spin": "none, so any magnetic order is left out", "terminating_element": null, "segregated_element": null, "method": "Periodic cells of alternating semiconductor and contact, each with two interfaces and its own orientation of the contact, which takes the strain. The learned potential PET-MAD chose each cell's endings and arrangement. Our DFT code then relaxed all but the semiconductor's middle in r²SCAN (PAW, 480 eV). A barrier joins r²SCAN's Fermi level to the bulk's HSE06 band edges through the electrostatic potential in that middle, with spin–orbit coupling in the valence edge. It and the interface energy are means of the cell's two interfaces. The interface energy is against the bulk semiconductor and the strained contact, whose strain energy is the learned potential's, at the chemical potentials given, which are in the middle of any range that is left free, and against the pure element for any added atoms. That with no reservoir has each cell at the potentials that favour it least, of those that the two crystals allow. A relaxation has settled once its forces are under 0.12 eV/Å and the next step promises under 0.03 eV, or once they are under 0.35 eV/Å and two steps have gained under 0.03 eV.", "check_against_measurements": {"summary": "This method failed its comparison with measurements on such contacts. Against published barriers of 12 compound contacts on Si and Ge, half of them sputtered nitrides and most with one reading, it was 0.30 eV off (root mean square). The difference between two contacts was 0.36 eV off, which is worse than the 0.26 eV of predicting none, and had the right sign in only 7 of 18 pairs that differ by 0.2 eV or more. Three of the nitrides, including the worst miss, had an amorphous layer at the interface, which the calculation lacks, but it fails without them too. SiGe and interface energies are unchecked. So these values are this method's, and aren't known to be a real contact's.", "properties": {}}, "notes": ["every interface is clean and at 0 K; the search lets the outer 3 to 4 Å of each crystal mix, which for a reactive metal can take up most or all of the contact, as that may be only 11 Å thick", "the search is short and can miss the lowest arrangement, and the barriers have no image lowering or band bending", "the k-mesh is shifted to leave out the zone's centre, so states at a band's very edge aren't sampled; a negative barrier means that the Fermi level lies in the band, and its size is rough", "VASP supplied the band edges' small steps from the k-mesh to the true extrema, and the spin–orbit shift"], "caution": "Some of these results are doubtful; see the notes after them.", "electron_barrier_eV": 0.47, "hole_barrier_eV": 0.65, "hse06_band_gap_eV": 1.12, "interface_energy_J_per_m2": -0.31, "interface_energy_with_no_reservoir_J_per_m2": -0.25, "values_are": "means over the cells", "cells_without_a_result": 0, "barrier_standard_error_eV": 0.07, "barrier_standard_error_is": "from the 0.14 eV by which such a contact's cells usually scatter", "chemical_potentials_against_the_elements_eV": {"Si": 0.0, "Mo": -0.11, "Ni": -0.04}, "cells": [{"contact_face": "(001)", "contact_strains_percent": [2.4, -2.1], "area_angstrom2": 83.7, "formula": "Mo24Ni91Si120", "electron_barrier_eV": 0.44, "hole_barrier_eV": 0.68, "interface_energy_J_per_m2": -0.26, "k_mesh": [4, 2, 1], "largest_force_eV_per_angstrom": 0.066, "relaxation_settled": true, "thickest_mixed_layer_angstrom": 3.0, "contact_atoms": 115, "contact_atoms_over_3.6_angstrom_from_the_semiconductors": 64, "structure_from_the_learned_potential": {"lattice_angstrom": [[3.846, 5.44, 0.0], [-11.539, 5.44, 0.0], [4.735, -1.146, 42.649]], "species": ["Mo", "Ni", "Ni", "Ni", "Mo", "Mo", "Mo", "Ni", "Ni", "Ni", "Ni", "Ni", "Ni", "Ni", "Ni", "Ni", "Si", "Si", "Si", "Si", "Si", "Si", "Si", "Si", "Ni", "Ni", "Ni", "Ni", "Ni", "Ni", "Ni", "Si", "Ni", "Si", "Ni", "Si", "Si", "Si", "Si", "Si", "Ni", "Si", "Si", "Si", "Si", "Si", "Si", "Si", "Si", "Si", "Si", "Si", "Si", "Si", "Si", "Si", "Si", "Si", "Si", "Si", "Si", "Si", "Si", "Si", "Si", "Si", "Si", "Si", "Si", "Si", "Si", "Si", "Si", "Si", "Si", "Si", "Si", "Si", "Si", "Si", "Si", "Si", "Si", "Si", "Si", "Si", "Si", "Si", "Si", "Si", "Si", "Si", "Si", "Si", "Si", "Si", "Si", "Si", "Si", "Si", "Si", "Si", "Si", "Si", "Si", "Si", "Si", "Si", "Si", "Si", "Si", "Si", "Si", "Si", "Si", "Si", "Si", "Si", "Si", "Si", "Si", "Si", "Si", "Si", "Si", "Si", "Si", "Si", "Si", "Si", "Si", "Si", "Si", "Si", "Si", "Si", "Si", "Si", "Ni", "Ni", "Ni", "Ni", "Si", "Si", "Si", "Si", "Si", "Ni", "Ni", "Ni", "Ni", "Ni", "Si", "Si", "Si", "Ni", "Ni", "Ni", "Ni", "Ni", "Ni", "Ni", "Ni", "Ni", "Ni", "Mo", "Ni", "Ni", "Mo", "Mo", "Mo", "Mo", "Mo", "Mo", "Mo", "Ni", "Ni", "Ni", "Ni", "Ni", "Ni", "Ni", "Ni", "Ni", "Ni", "Ni", "Ni", "Ni", "Ni", "Ni", "Ni", "Ni", "Ni", "Ni", "Ni", "Ni", "Ni", "Ni", "Ni", "Mo", "Mo", "Mo", "Mo", "Mo", "Mo", "Mo", "Mo", "Ni", "Ni", "Ni", "Ni", "Ni", "Ni", "Ni", "Ni", "Ni", "Ni", "Ni", "Ni", "Ni", "Ni", "Ni", "Ni", "Ni", "Ni", "Ni", "Ni", "Ni", "Ni", "Ni", "Ni", "Mo", "Mo", "Mo", "Mo"], "cartesian_positions_angstrom": [[-5.32, 6.56, -16.362], [-1.979, 3.168, -16.35], [-7.701, 5.908, -16.306], [2.895, 4.508, -16.285], [-10.116, 5.14, -16.199], [-4.402, 2.473, -16.136], [0.477, 3.794, -16.119], [-2.887, 7.254, -15.654], [-4.644, 8.952, -15.436], [-0.221, 1.436, -15.434], [-1.196, 5.491, -15.345], [-6.095, 4.329, -15.369], [1.204, 6.245, -15.362], [-3.625, 4.928, -15.358], [-9.367, 7.46, -15.349], [-7.034, 8.256, -15.107], [-1.68, 2.744, -14.262], [-8.035, 5.375, -14.186], [2.53, 4.029, -14.173], [-4.812, 7.126, -14.041], [-4.653, 3.752, -13.771], [-10.493, 6.033, -13.66], [0.245, 5.116, -13.562], [-2.071, 6.51, -13.525], [0.652, 2.852, -13.483], [-3.164, 8.522, -13.26], [-1.261, 0.652, -13.163], [-3.601, 1.906, -13.137], [-5.832, 9.424, -13.066], [-6.102, 5.42, -12.98], [-2.473, 4.332, -12.882], [-7.102, 7.559, -12.806], [-8.674, 6.079, -12.077], [-7.76, 10.01, -11.825], [-5.026, 7.331, -11.769], [-9.348, 8.246, -11.708], [-1.994, 2.307, -11.607], [-4.261, 4.962, -11.606], [-5.431, 2.719, -11.594], [-0.328, 3.974, -11.538], [0.292, 1.601, -11.405], [-7.986, 3.92, -11.417], [-9.602, 6.836, -9.676], [-5.725, 6.884, -9.673], [-7.65, 5.472, -9.662], [-7.691, 10.878, -9.619], [-1.864, 6.846, -9.617], [-0.055, 5.344, -9.614], [-1.995, 1.264, -9.525], [-3.82, 5.575, -9.437], [-9.598, 8.175, -7.72], [-7.698, 4.109, -7.711], [-5.767, 8.182, -7.716], [-5.753, 2.768, -7.702], [-1.939, 2.68, -7.653], [-0.018, 4.028, -7.684], [-7.675, 9.524, -7.683], [-3.814, 4.077, -7.645], [-5.764, 6.815, -5.784], [-1.918, 6.817, -5.784], [-9.602, 6.808, -5.785], [-1.93, 1.329, -5.743], [-7.684, 5.447, -5.772], [-3.838, 5.458, -5.752], [-11.53, 5.45, -5.766], [-0.014, 5.424, -5.775], [-7.693, 4.08, -3.846], [-3.846, 4.08, -3.846], [-7.693, 9.519, -3.846], [0.0, 4.08, -3.846], [-5.77, 8.159, -3.846], [-5.77, 2.72, -3.846], [-9.616, 8.159, -3.846], [-1.923, 2.72, -3.846], [-5.77, 6.8, -1.923], [-1.923, 6.8, -1.923], [-9.616, 6.8, -1.923], [-1.923, 1.36, -1.923], [-7.693, 5.44, -1.923], [-3.846, 5.44, -1.923], [-11.539, 5.44, -1.923], [0.0, 5.44, -1.923], [-7.693, 4.08, 0.0], [-3.846, 4.08, 0.0], [-7.693, 9.519, 0.0], [0.0, 4.08, 0.0], [-5.77, 8.159, 0.0], [-5.77, 2.72, 0.0], [-9.616, 8.159, 0.0], [-1.923, 2.72, 0.0], [-5.77, 6.8, 1.923], [-1.923, 6.8, 1.923], [-9.616, 6.8, 1.923], [-1.923, 1.36, 1.923], [-7.693, 5.44, 1.923], [-3.846, 5.44, 1.923], [-11.539, 5.44, 1.923], [0.0, 5.44, 1.923], [-7.693, 4.08, 3.846], [-3.846, 4.08, 3.846], [-7.693, 9.519, 3.846], [0.0, 4.08, 3.846], [-5.77, 8.159, 3.846], [-5.77, 2.72, 3.846], [-9.616, 8.159, 3.846], [-1.923, 2.72, 3.846], [-5.764, 6.795, 5.766], [-1.923, 6.805, 5.787], [-9.629, 6.794, 5.758], [-1.929, 1.351, 5.762], [-7.694, 5.446, 5.764], [-3.843, 5.437, 5.776], [-11.547, 5.433, 5.769], [-0.011, 5.44, 5.775], [1.887, 2.733, 7.66], [-7.686, 4.076, 7.679], [-7.707, 9.49, 7.68], [-5.766, 8.164, 7.682], [-1.93, 2.702, 7.686], [-3.836, 4.075, 7.708], [-5.764, 2.727, 7.726], [-0.035, 4.092, 7.711], [-9.642, 6.75, 9.534], [-7.672, 5.486, 9.554], [-1.912, 1.294, 9.578], [-5.738, 6.815, 9.608], [-7.693, 10.821, 9.616], [-3.85, 5.446, 9.629], [-0.045, 5.46, 9.669], [-1.951, 6.856, 9.698], [1.874, 2.751, 11.372], [-5.745, 8.149, 11.525], [-1.962, 2.553, 11.547], [-0.089, 4.046, 11.574], [-3.892, 4.203, 11.604], [-7.64, 9.537, 11.612], [-7.927, 4.475, 11.632], [-2.234, 8.229, 11.651], [-0.224, 7.281, 11.947], [-9.753, 6.095, 12.46], [-4.079, 8.118, 13.147], [1.79, 6.349, 13.166], [-0.466, 5.516, 13.45], [-8.587, 7.859, 13.496], [0.104, 1.611, 13.519], [-3.419, 5.701, 13.516], [-5.664, 4.403, 13.537], [-7.565, 5.631, 13.581], [-1.346, 3.311, 13.681], [-7.898, 10.103, 13.774], [1.134, 3.833, 13.775], [-1.88, 7.368, 13.804], [-5.805, 6.966, 13.859], [-3.502, 2.378, 14.158], [-9.523, 4.663, 14.214], [-1.799, 5.112, 15.262], [-9.908, 7.056, 15.287], [-4.164, 4.352, 15.294], [-7.5, 7.662, 15.384], [-6.677, 3.717, 15.385], [0.678, 5.764, 15.414], [-0.82, 0.965, 15.455], [-5.136, 8.388, 15.516], [-0.045, 3.389, 16.017], [-5.821, 6.041, 16.145], [2.343, 4.021, 16.131], [-6.832, 10.138, 16.185], [-1.01, 7.473, 16.155], [-3.409, 6.773, 16.149], [-2.365, 2.731, 16.298], [-8.238, 5.391, 16.334], [-0.573, 5.395, 17.548], [-5.387, 4.028, 17.576], [-6.346, 8.104, 17.644], [0.392, 1.33, 17.578], [1.835, 6.049, 17.616], [-2.984, 4.749, 17.566], [-3.932, 8.77, 17.653], [-8.746, 7.463, 17.606], [1.122, 3.702, 18.371], [-3.682, 2.336, 18.402], [-4.64, 6.413, 18.401], [-9.474, 5.058, 18.439], [-8.031, 9.818, 18.407], [-1.268, 3.033, 18.436], [-2.25, 7.092, 18.377], [-7.056, 5.741, 18.451], [-0.806, 0.974, 19.789], [-1.781, 5.064, 19.78], [-6.586, 3.693, 19.805], [-7.559, 7.78, 19.828], [0.631, 5.731, 19.774], [-4.176, 4.377, 19.777], [-5.137, 8.455, 19.822], [-9.942, 7.105, 19.804], [-0.084, 3.358, 20.589], [-1.052, 7.438, 20.574], [-5.853, 6.083, 20.606], [-6.828, 10.155, 20.612], [2.308, 4.04, 20.648], [-2.493, 2.674, 20.639], [-3.454, 6.758, 20.64], [-8.268, 5.398, 20.671], [-0.571, 5.395, 21.961], [-5.378, 4.038, 21.982], [-6.342, 8.12, 22.014], [0.39, 1.319, 21.994], [1.841, 6.079, 22.045], [-2.983, 4.713, 22.022], [-3.94, 8.797, 22.07], [-8.747, 7.442, 22.078], [1.106, 3.702, 22.846], [-3.694, 2.34, 22.822], [-4.65, 6.422, 22.855], [-9.483, 5.056, 22.859], [-8.025, 9.826, 22.865], [-1.288, 3.002, 22.835], [-2.246, 7.099, 22.825], [-7.049, 5.748, 22.848], [-0.801, 0.978, 24.27], [-1.781, 5.03, 24.157], [-6.555, 3.709, 24.219], [-7.526, 7.81, 24.25], [0.617, 5.743, 24.192], [-4.19, 4.363, 24.217], [-5.169, 8.452, 24.259], [-9.99, 7.102, 24.234], [-0.089, 3.329, 25.056], [-1.056, 7.45, 25.002], [-5.844, 6.081, 25.053], [-6.816, 10.152, 25.107], [2.299, 4.111, 25.067], [-2.483, 2.625, 25.062], [-3.435, 6.766, 25.054], [-8.263, 5.405, 25.009]]}, "structure_relaxed_in_r2scan": {"lattice_angstrom": [[3.846, 5.44, 0.0], [-11.539, 5.44, 0.0], [4.771, -1.097, 42.643]], "species": ["Mo", "Ni", "Ni", "Ni", "Mo", "Mo", "Mo", "Ni", "Ni", "Ni", "Ni", "Ni", "Ni", "Ni", "Ni", "Ni", "Si", "Si", "Si", "Si", "Si", "Si", "Si", "Si", "Ni", "Ni", "Ni", "Ni", "Ni", "Ni", "Ni", "Si", "Ni", "Si", "Ni", "Si", "Si", "Si", "Si", "Si", "Ni", "Si", "Si", "Si", "Si", "Si", "Si", "Si", "Si", "Si", "Si", "Si", "Si", "Si", "Si", "Si", "Si", "Si", "Si", "Si", "Si", "Si", "Si", "Si", "Si", "Si", "Si", "Si", "Si", "Si", "Si", "Si", "Si", "Si", "Si", "Si", "Si", "Si", "Si", "Si", "Si", "Si", "Si", "Si", "Si", "Si", "Si", "Si", "Si", "Si", "Si", "Si", "Si", "Si", "Si", "Si", "Si", "Si", "Si", "Si", "Si", "Si", "Si", "Si", "Si", "Si", "Si", "Si", "Si", "Si", "Si", "Si", "Si", "Si", "Si", "Si", "Si", "Si", "Si", "Si", "Si", "Si", "Si", "Si", "Si", "Si", "Si", "Si", "Si", "Si", "Si", "Si", "Si", "Si", "Si", "Si", "Si", "Si", "Ni", "Ni", "Ni", "Ni", "Si", "Si", "Si", "Si", "Si", "Ni", "Ni", "Ni", "Ni", "Ni", "Si", "Si", "Si", "Ni", "Ni", "Ni", "Ni", "Ni", "Ni", "Ni", "Ni", "Ni", "Ni", "Mo", "Ni", "Ni", "Mo", "Mo", "Mo", "Mo", "Mo", "Mo", "Mo", "Ni", "Ni", "Ni", "Ni", "Ni", "Ni", "Ni", "Ni", "Ni", "Ni", "Ni", "Ni", "Ni", "Ni", "Ni", "Ni", "Ni", "Ni", "Ni", "Ni", "Ni", "Ni", "Ni", "Ni", "Mo", "Mo", "Mo", "Mo", "Mo", "Mo", "Mo", "Mo", "Ni", "Ni", "Ni", "Ni", "Ni", "Ni", "Ni", "Ni", "Ni", "Ni", "Ni", "Ni", "Ni", "Ni", "Ni", "Ni", "Ni", "Ni", "Ni", "Ni", "Ni", "Ni", "Ni", "Ni", "Mo", "Mo", "Mo", "Mo"], "cartesian_positions_angstrom": [[-5.375, 6.518, -16.324], [-2.011, 3.109, -16.327], [-7.747, 5.86, -16.297], [2.875, 4.458, -16.211], [-10.155, 5.12, -16.186], [-4.408, 2.422, -16.088], [0.43, 3.75, -16.142], [-2.922, 7.21, -15.755], [-4.649, 8.962, -15.447], [-0.235, 1.408, -15.413], [-1.258, 5.412, -15.335], [-6.124, 4.281, -15.394], [1.186, 6.184, -15.324], [-3.667, 4.868, -15.407], [-9.361, 7.47, -15.295], [-7.03, 8.24, -15.12], [-1.691, 2.741, -14.248], [-8.036, 5.362, -14.188], [2.328, 4.075, -14.134], [-4.851, 7.186, -14.053], [-4.706, 3.749, -13.784], [-10.477, 6.049, -13.6], [0.131, 5.137, -13.518], [-2.036, 6.618, -13.586], [0.567, 2.814, -13.396], [-3.206, 8.571, -13.257], [-1.236, 0.682, -13.164], [-3.616, 1.956, -13.128], [-5.826, 9.439, -13.083], [-6.088, 5.467, -13.049], [-2.457, 4.401, -12.937], [-7.11, 7.574, -12.836], [-8.548, 6.011, -12.057], [-7.812, 9.97, -11.873], [-5.054, 7.317, -11.788], [-9.368, 8.131, -11.74], [-2.01, 2.388, -11.638], [-4.299, 4.949, -11.629], [-5.495, 2.805, -11.54], [-0.347, 4.033, -11.506], [0.142, 1.674, -11.223], [-8.036, 3.851, -11.355], [-9.584, 6.818, -9.67], [-5.693, 6.883, -9.674], [-7.627, 5.467, -9.659], [-7.642, 10.816, -9.642], [-1.84, 6.85, -9.611], [0.006, 5.389, -9.613], [-1.908, 1.303, -9.564], [-3.788, 5.559, -9.448], [-9.591, 8.159, -7.72], [-7.691, 4.107, -7.705], [-5.758, 8.177, -7.715], [-5.738, 2.764, -7.695], [-1.902, 2.689, -7.665], [0.012, 4.051, -7.689], [-7.674, 9.521, -7.675], [-3.791, 4.07, -7.65], [-5.755, 6.814, -5.786], [-1.906, 6.818, -5.782], [-9.595, 6.806, -5.783], [-1.915, 1.343, -5.752], [-7.676, 5.444, -5.772], [-3.826, 5.455, -5.758], [-11.524, 5.45, -5.765], [0.004, 5.431, -5.774], [-7.693, 4.08, -3.846], [-3.846, 4.08, -3.846], [-7.693, 9.519, -3.846], [0.0, 4.08, -3.846], [-5.77, 8.159, -3.846], [-5.77, 2.72, -3.846], [-9.616, 8.159, -3.846], [-1.923, 2.72, -3.846], [-5.77, 6.8, -1.923], [-1.923, 6.8, -1.923], [-9.616, 6.8, -1.923], [-1.923, 1.36, -1.923], [-7.693, 5.44, -1.923], [-3.846, 5.44, -1.923], [-11.539, 5.44, -1.923], [0.0, 5.44, -1.923], [-7.693, 4.08, 0.0], [-3.846, 4.08, 0.0], [-7.693, 9.519, 0.0], [0.0, 4.08, 0.0], [-5.77, 8.159, 0.0], [-5.77, 2.72, 0.0], [-9.616, 8.159, 0.0], [-1.923, 2.72, 0.0], [-5.77, 6.8, 1.923], [-1.923, 6.8, 1.923], [-9.616, 6.8, 1.923], [-1.923, 1.36, 1.923], [-7.693, 5.44, 1.923], [-3.846, 5.44, 1.923], [-11.539, 5.44, 1.923], [0.0, 5.44, 1.923], [-7.693, 4.08, 3.846], [-3.846, 4.08, 3.846], [-7.693, 9.519, 3.846], [0.0, 4.08, 3.846], [-5.77, 8.159, 3.846], [-5.77, 2.72, 3.846], [-9.616, 8.159, 3.846], [-1.923, 2.72, 3.846], [-5.761, 6.798, 5.766], [-1.92, 6.809, 5.784], [-9.629, 6.795, 5.748], [-1.93, 1.348, 5.754], [-7.693, 5.446, 5.765], [-3.84, 5.438, 5.773], [-11.547, 5.43, 5.77], [-0.013, 5.435, 5.776], [1.887, 2.73, 7.643], [-7.683, 4.077, 7.677], [-7.704, 9.485, 7.678], [-5.762, 8.162, 7.679], [-1.935, 2.697, 7.67], [-3.83, 4.087, 7.705], [-5.758, 2.734, 7.715], [-0.042, 4.089, 7.715], [-9.626, 6.745, 9.496], [-7.651, 5.473, 9.557], [-1.91, 1.265, 9.533], [-5.723, 6.816, 9.6], [-7.681, 10.812, 9.61], [-3.819, 5.468, 9.619], [-0.056, 5.459, 9.658], [-1.941, 6.909, 9.709], [1.838, 2.716, 11.353], [-5.76, 8.179, 11.5], [-1.934, 2.501, 11.495], [-0.111, 4.022, 11.544], [-3.929, 4.247, 11.619], [-7.678, 9.522, 11.609], [-8.066, 4.539, 11.644], [-2.184, 8.322, 11.676], [-0.173, 7.384, 12.048], [-9.828, 6.14, 12.544], [-4.05, 8.209, 13.116], [1.792, 6.417, 13.245], [-0.445, 5.556, 13.435], [-8.649, 7.909, 13.512], [0.05, 1.71, 13.611], [-3.474, 5.701, 13.518], [-5.704, 4.549, 13.669], [-7.639, 5.709, 13.573], [-1.424, 3.422, 13.567], [-7.925, 10.11, 13.78], [1.101, 3.866, 13.834], [-1.906, 7.344, 13.858], [-5.817, 7.025, 13.802], [-3.542, 2.391, 14.221], [-9.557, 4.668, 14.237], [-1.769, 5.119, 15.276], [-9.901, 7.017, 15.3], [-4.131, 4.349, 15.338], [-7.485, 7.666, 15.371], [-6.658, 3.697, 15.456], [0.672, 5.775, 15.454], [-0.804, 0.92, 15.523], [-5.13, 8.383, 15.512], [-0.045, 3.366, 16.002], [-5.812, 6.024, 16.112], [2.328, 4.007, 16.163], [-6.83, 10.118, 16.209], [-1.018, 7.476, 16.183], [-3.415, 6.752, 16.185], [-2.329, 2.712, 16.314], [-8.216, 5.383, 16.344], [-0.566, 5.378, 17.573], [-5.386, 4.02, 17.619], [-6.338, 8.084, 17.656], [0.402, 1.31, 17.616], [1.843, 6.031, 17.658], [-2.963, 4.734, 17.572], [-3.928, 8.756, 17.678], [-8.743, 7.449, 17.606], [1.118, 3.684, 18.38], [-3.673, 2.33, 18.407], [-4.644, 6.399, 18.408], [-9.468, 5.041, 18.442], [-8.022, 9.797, 18.42], [-1.252, 3.018, 18.464], [-2.243, 7.075, 18.387], [-7.054, 5.73, 18.465], [-0.803, 0.957, 19.821], [-1.771, 5.051, 19.807], [-6.584, 3.68, 19.83], [-7.554, 7.769, 19.843], [0.645, 5.723, 19.805], [-4.153, 4.368, 19.804], [-5.118, 8.446, 19.844], [-9.922, 7.093, 19.829], [-0.071, 3.347, 20.594], [-1.043, 7.428, 20.568], [-5.845, 6.074, 20.599], [-6.817, 10.143, 20.604], [2.319, 4.031, 20.668], [-2.482, 2.66, 20.654], [-3.444, 6.748, 20.656], [-8.258, 5.389, 20.688], [-0.557, 5.391, 21.984], [-5.37, 4.033, 21.99], [-6.333, 8.109, 22.02], [0.394, 1.303, 22.011], [1.847, 6.065, 22.084], [-2.972, 4.701, 22.046], [-3.929, 8.788, 22.094], [-8.741, 7.434, 22.099], [1.106, 3.69, 22.85], [-3.697, 2.33, 22.824], [-4.647, 6.421, 22.854], [-9.477, 5.045, 22.863], [-8.006, 9.82, 22.864], [-1.271, 2.998, 22.84], [-2.233, 7.096, 22.824], [-7.033, 5.738, 22.85], [-0.814, 0.973, 24.31], [-1.794, 5.03, 24.167], [-6.56, 3.704, 24.24], [-7.521, 7.801, 24.254], [0.638, 5.738, 24.237], [-4.188, 4.37, 24.221], [-5.149, 8.457, 24.279], [-9.979, 7.084, 24.247], [-0.085, 3.323, 25.053], [-1.054, 7.453, 25.003], [-5.841, 6.083, 25.053], [-6.815, 10.155, 25.111], [2.311, 4.085, 25.045], [-2.492, 2.648, 25.04], [-3.422, 6.776, 25.061], [-8.248, 5.398, 25.022]]}}, {"contact_face": "(111)", "contact_strains_percent": [0.1, -2.1], "area_angstrom2": 104.6, "formula": "Mo25Ni84Si130", "electron_barrier_eV": 0.52, "hole_barrier_eV": 0.6, "interface_energy_J_per_m2": -0.14, "rough_electron_barriers_at_the_semiconductors_upper_and_lower_faces_from_the_field_in_its_middle_eV": [0.66, 0.38], "depth_of_the_deepest_atom_whose_bonding_differs_from_the_bulks_angstrom": 4.0, "k_mesh": [4, 2, 1], "largest_force_eV_per_angstrom": 0.086, "relaxation_settled": true, "thickest_mixed_layer_angstrom": 3.9, "contact_atoms": 109, "contact_atoms_over_3.6_angstrom_from_the_semiconductors": 40, "structure_from_the_learned_potential": {"lattice_angstrom": [[-3.846, 5.44, 0.0], [-11.539, -10.879, 0.0], [0.792, -1.789, 35.209]], "species": ["Ni", "Ni", "Ni", "Ni", "Ni", "Ni", "Mo", "Mo", "Ni", "Ni", "Ni", "Mo", "Ni", "Ni", "Ni", "Si", "Mo", "Mo", "Si", "Ni", "Mo", "Si", "Si", "Si", "Ni", "Si", "Si", "Si", "Ni", "Ni", "Ni", "Si", "Ni", "Ni", "Ni", "Ni", "Si", "Si", "Si", "Ni", "Si", "Mo", "Si", "Si", "Si", "Si", "Si", "Ni", "Si", "Ni", "Si", "Si", "Si", "Si", "Si", "Si", "Si", "Si", "Si", "Si", "Si", "Si", "Si", "Si", "Si", "Si", "Si", "Si", "Si", "Si", "Si", "Si", "Si", "Si", "Si", "Si", "Si", "Si", "Si", "Si", "Si", "Si", "Si", "Si", "Si", "Si", "Si", "Si", "Si", "Si", "Si", "Si", "Si", "Si", "Si", "Si", "Si", "Si", "Si", "Si", "Si", "Si", "Si", "Si", "Si", "Si", "Si", "Si", "Si", "Si", "Si", "Si", "Si", "Si", "Si", "Si", "Si", "Si", "Si", "Si", "Si", "Si", "Si", "Si", "Si", "Si", "Si", "Si", "Si", "Si", "Si", "Si", "Si", "Si", "Si", "Si", "Si", "Si", "Si", "Si", "Si", "Si", "Si", "Si", "Si", "Si", "Si", "Si", "Si", "Ni", "Si", "Si", "Ni", "Ni", "Si", "Si", "Ni", "Ni", "Ni", "Ni", "Ni", "Ni", "Si", "Si", "Ni", "Si", "Si", "Si", "Si", "Ni", "Ni", "Si", "Ni", "Mo", "Si", "Ni", "Mo", "Mo", "Ni", "Ni", "Ni", "Ni", "Mo", "Mo", "Mo", "Ni", "Ni", "Ni", "Ni", "Ni", "Ni", "Ni", "Ni", "Ni", "Ni", "Ni", "Ni", "Mo", "Mo", "Mo", "Ni", "Ni", "Ni", "Ni", "Ni", "Ni", "Mo", "Mo", "Mo", "Ni", "Ni", "Ni", "Ni", "Ni", "Ni", "Ni", "Ni", "Ni", "Ni", "Ni", "Ni", "Mo", "Mo", "Mo", "Ni", "Ni", "Ni", "Ni", "Ni", "Ni", "Mo", "Mo", "Mo", "Ni", "Ni", "Ni", "Ni", "Ni", "Ni"], "cartesian_positions_angstrom": [[-4.396, 3.747, -14.822], [-9.542, -7.178, -14.812], [-13.758, -6.06, -14.708], [-6.888, -1.762, -14.476], [-7.282, -6.161, -14.558], [-4.781, -0.61, -14.473], [-3.436, 1.421, -13.993], [-12.479, -3.97, -13.998], [-10.193, -2.903, -13.9], [-3.836, -2.796, -13.804], [-12.834, -8.264, -13.982], [-6.031, -4.118, -13.71], [-11.526, -6.215, -13.663], [-2.484, -0.776, -13.464], [-8.783, -0.93, -13.328], [-5.411, 2.646, -13.18], [-0.3, 0.351, -13.149], [-9.303, -5.267, -13.093], [-8.139, -3.045, -12.918], [-10.644, -8.364, -13.071], [-6.71, 0.481, -12.828], [-13.517, -6.331, -12.518], [-7.03, -6.303, -12.277], [-4.387, -0.622, -12.102], [-6.624, -1.886, -11.703], [-4.68, -3.254, -11.695], [-1.999, 2.205, -11.853], [-10.438, -3.222, -11.642], [-8.723, -7.801, -11.611], [-4.319, 1.686, -11.452], [-11.89, -4.88, -11.553], [-10.804, -6.794, -11.546], [-2.694, -2.27, -11.346], [-8.964, 0.077, -11.153], [-2.122, 0.102, -11.161], [-7.562, -4.405, -11.076], [-14.023, -4.233, -11.298], [-4.147, 4.106, -11.124], [-8.521, -6.214, -9.985], [-4.843, -1.678, -9.953], [-7.105, -0.433, -9.901], [-13.159, -6.81, -10.024], [-5.981, 1.632, -9.796], [-9.252, -3.808, -9.709], [-5.936, -3.825, -9.714], [-1.269, 1.485, -9.587], [-3.67, 0.319, -9.567], [-10.632, -7.948, -9.66], [-11.008, -5.464, -9.458], [-3.92, 2.642, -9.197], [-14.385, -4.732, -8.979], [-2.007, 2.678, -7.662], [-7.748, -6.907, -7.807], [-3.741, 4.309, -7.739], [-3.81, -1.281, -7.77], [-7.638, -1.28, -7.727], [-5.755, -2.674, -7.691], [-9.538, -2.638, -7.71], [-5.739, 2.815, -7.721], [-11.56, -6.857, -7.617], [-9.638, -8.325, -7.596], [-9.588, -4.064, -5.809], [-5.751, -4.092, -5.788], [-5.754, 1.424, -5.798], [-1.95, 1.335, -5.744], [-13.471, -4.144, -5.672], [-7.655, 0.038, -5.785], [-3.885, 0.008, -5.789], [-3.866, 5.44, -5.71], [-11.516, -5.427, -5.746], [-7.688, -5.476, -5.857], [-7.693, -1.36, -3.846], [-3.846, -1.36, -3.846], [-3.846, 4.08, -3.846], [-11.539, -6.8, -3.846], [-7.693, -6.8, -3.846], [-5.77, 2.72, -3.846], [-1.923, 2.72, -3.846], [-9.616, -8.159, -3.846], [-9.616, -2.72, -3.846], [-5.77, -2.72, -3.846], [-5.77, 1.36, -1.923], [-1.923, 1.36, -1.923], [-13.462, -4.08, -1.923], [-9.616, -4.08, -1.923], [-5.77, -4.08, -1.923], [-3.846, 5.44, -1.923], [-11.539, -5.44, -1.923], [-7.693, -5.44, -1.923], [-7.693, 0.0, -1.923], [-3.846, 0.0, -1.923], [-3.846, 4.08, 0.0], [-11.539, -6.8, 0.0], [-7.693, -6.8, 0.0], [-7.693, -1.36, 0.0], [-3.846, -1.36, 0.0], [-9.616, -8.159, 0.0], [-9.616, -2.72, 0.0], [-5.77, -2.72, 0.0], [-5.77, 2.72, 0.0], [-1.923, 2.72, 0.0], [-13.462, -4.08, 1.923], [-9.616, -4.08, 1.923], [-5.77, -4.08, 1.923], [-5.77, 1.36, 1.923], [-1.923, 1.36, 1.923], [-7.693, -5.44, 1.923], [-7.693, 0.0, 1.923], [-3.846, 0.0, 1.923], [-3.846, 5.44, 1.923], [-11.539, -5.44, 1.923], [-7.693, -6.8, 3.846], [-7.693, -1.36, 3.846], [-3.846, -1.36, 3.846], [-3.846, 4.08, 3.846], [-11.539, -6.8, 3.846], [-5.77, -2.72, 3.846], [-5.77, 2.72, 3.846], [-13.462, -8.159, 3.846], [-9.616, -8.159, 3.846], [-9.616, -2.72, 3.846], [-5.774, -4.062, 5.848], [-5.795, 1.333, 5.75], [-1.904, 1.332, 5.71], [-13.442, -4.085, 5.782], [-9.634, -4.075, 5.744], [-3.843, 0.022, 5.738], [-3.832, 5.422, 5.774], [-11.535, -5.439, 5.736], [-7.716, -5.417, 5.79], [-7.715, -0.018, 5.844], [-9.622, -2.692, 7.618], [-11.53, -6.821, 7.614], [-3.884, 3.945, 7.618], [-13.434, -8.187, 7.591], [-3.816, -1.329, 7.641], [-9.624, -8.162, 7.707], [-5.824, 2.641, 7.683], [-5.733, -2.655, 7.787], [-7.666, -6.735, 7.76], [-7.71, -1.384, 7.811], [-11.429, -5.431, 9.494], [-1.859, 1.295, 9.461], [-3.839, 5.166, 9.604], [-9.675, -3.801, 9.662], [-13.476, -4.304, 9.619], [-5.78, 1.284, 9.616], [-3.885, -0.25, 9.733], [-7.783, -5.324, 9.732], [-8.692, -7.563, 9.798], [-5.409, -3.226, 10.089], [-8.231, -1.005, 10.156], [-3.792, 1.819, 10.701], [-6.007, -5.147, 11.033], [-10.584, -6.88, 11.123], [-13.345, -7.779, 11.105], [-7.613, -3.05, 11.111], [-7.433, 0.982, 11.119], [-10.089, -2.248, 11.316], [-3.988, -1.88, 11.4], [-9.78, -8.922, 11.661], [-3.716, 4.127, 11.691], [-11.961, -9.937, 11.696], [-8.274, -6.734, 11.818], [-12.518, -5.754, 11.826], [-5.702, 2.524, 11.816], [-6.184, -1.32, 11.852], [-3.996, 0.181, 12.341], [-11.508, -3.817, 12.651], [-2.394, 1.674, 12.731], [-11.739, -7.954, 12.822], [-5.06, -3.838, 12.835], [-7.481, -4.933, 12.92], [-8.396, -0.88, 12.967], [-9.058, -3.373, 13.031], [-6.023, 0.58, 13.264], [-1.736, -0.722, 13.287], [-10.107, -5.913, 13.386], [-14.613, -4.939, 13.502], [-4.496, 2.55, 13.858], [-6.916, -2.774, 13.866], [-9.433, -8.263, 13.983], [-10.987, -1.673, 14.083], [-13.708, -7.098, 14.052], [-4.692, -1.643, 14.117], [-12.336, -5.079, 14.495], [-3.466, 0.441, 14.668], [-5.875, -5.039, 14.739], [-1.16, 1.479, 14.768], [-7.617, 1.525, 14.809], [-10.193, -3.913, 14.908], [-11.388, -7.301, 15.198], [-8.822, -1.916, 15.298], [-2.501, -1.914, 15.283], [-4.118, 4.634, 15.36], [-9.1, -6.276, 15.55], [-6.686, -0.784, 15.315], [-5.41, 1.262, 15.896], [-10.432, -9.582, 15.872], [-7.879, -4.191, 15.852], [-3.118, 2.453, 16.004], [-12.028, -3.012, 16.124], [-5.663, -2.983, 16.088], [-13.327, -6.386, 16.483], [-6.856, -6.408, 16.606], [-4.416, -0.952, 16.602], [-11.057, -5.271, 16.741], [-8.476, 0.186, 16.814], [-2.128, 0.206, 16.721], [-12.354, -8.588, 17.136], [-9.736, -3.178, 17.272], [-3.409, -3.168, 17.264], [-5.017, 3.371, 17.376], [-10.087, -7.514, 17.393], [-7.515, -2.085, 17.414], [-15.241, -5.447, 17.799], [-8.777, -5.428, 17.91], [-6.273, -0.023, 17.937], [-12.958, -4.364, 18.011], [-6.556, -4.382, 18.067], [-4.045, 1.099, 18.026], [-2.725, 3.198, 18.42], [-11.656, -2.247, 18.539], [-5.312, -2.302, 18.614], [-11.978, -6.545, 18.676], [-9.359, -1.15, 18.785], [-3.049, -1.112, 18.711], [-10.689, -4.507, 19.217], [-8.191, 0.906, 19.346], [-1.766, 0.937, 19.141], [-8.361, -3.36, 19.396], [-5.942, 2.095, 19.368], [-11.018, -8.816, 19.25], [-9.698, -6.681, 19.83], [-7.097, -1.292, 20.067], [-4.598, 4.174, 19.791], [-13.909, -5.626, 19.92], [-7.399, -5.657, 20.05], [-4.925, -0.182, 20.003]]}, "structure_relaxed_in_r2scan": {"lattice_angstrom": [[-3.846, 5.44, 0.0], [-11.539, -10.879, 0.0], [0.707, -1.776, 35.199]], "species": ["Ni", "Ni", "Ni", "Ni", "Ni", "Ni", "Mo", "Mo", "Ni", "Ni", "Ni", "Mo", "Ni", "Ni", "Ni", "Si", "Mo", "Mo", "Si", "Ni", "Mo", "Si", "Si", "Si", "Ni", "Si", "Si", "Si", "Ni", "Ni", "Ni", "Si", "Ni", "Ni", "Ni", "Ni", "Si", "Si", "Si", "Ni", "Si", "Mo", "Si", "Si", "Si", "Si", "Si", "Ni", "Si", "Ni", "Si", "Si", "Si", "Si", "Si", "Si", "Si", "Si", "Si", "Si", "Si", "Si", "Si", "Si", "Si", "Si", "Si", "Si", "Si", "Si", "Si", "Si", "Si", "Si", "Si", "Si", "Si", "Si", "Si", "Si", "Si", "Si", "Si", "Si", "Si", "Si", "Si", "Si", "Si", "Si", "Si", "Si", "Si", "Si", "Si", "Si", "Si", "Si", "Si", "Si", "Si", "Si", "Si", "Si", "Si", "Si", "Si", "Si", "Si", "Si", "Si", "Si", "Si", "Si", "Si", "Si", "Si", "Si", "Si", "Si", "Si", "Si", "Si", "Si", "Si", "Si", "Si", "Si", "Si", "Si", "Si", "Si", "Si", "Si", "Si", "Si", "Si", "Si", "Si", "Si", "Si", "Si", "Si", "Si", "Si", "Si", "Si", "Si", "Si", "Ni", "Si", "Si", "Ni", "Ni", "Si", "Si", "Ni", "Ni", "Ni", "Ni", "Ni", "Ni", "Si", "Si", "Ni", "Si", "Si", "Si", "Si", "Ni", "Ni", "Si", "Ni", "Mo", "Si", "Ni", "Mo", "Mo", "Ni", "Ni", "Ni", "Ni", "Mo", "Mo", "Mo", "Ni", "Ni", "Ni", "Ni", "Ni", "Ni", "Ni", "Ni", "Ni", "Ni", "Ni", "Ni", "Mo", "Mo", "Mo", "Ni", "Ni", "Ni", "Ni", "Ni", "Ni", "Mo", "Mo", "Mo", "Ni", "Ni", "Ni", "Ni", "Ni", "Ni", "Ni", "Ni", "Ni", "Ni", "Ni", "Ni", "Mo", "Mo", "Mo", "Ni", "Ni", "Ni", "Ni", "Ni", "Ni", "Mo", "Mo", "Mo", "Ni", "Ni", "Ni", "Ni", "Ni", "Ni"], "cartesian_positions_angstrom": [[-4.308, 3.728, -14.759], [-9.484, -7.151, -14.838], [-13.675, -6.032, -14.659], [-6.807, -1.778, -14.441], [-7.182, -6.165, -14.512], [-4.685, -0.605, -14.509], [-3.375, 1.417, -13.937], [-12.442, -3.931, -13.955], [-10.113, -2.921, -13.901], [-3.771, -2.772, -13.732], [-12.811, -8.227, -13.937], [-5.934, -4.143, -13.658], [-11.488, -6.166, -13.637], [-2.319, -0.806, -13.455], [-8.675, -0.971, -13.108], [-5.387, 2.554, -13.131], [-0.19, 0.364, -13.085], [-9.261, -5.337, -13.038], [-8.071, -3.105, -12.979], [-10.59, -8.291, -13.09], [-6.68, 0.541, -12.295], [-13.465, -6.33, -12.446], [-6.998, -6.26, -12.223], [-4.253, -0.649, -12.29], [-6.593, -2.07, -11.642], [-4.539, -3.135, -11.614], [-1.909, 2.168, -11.825], [-10.37, -3.194, -11.676], [-8.685, -7.762, -11.582], [-4.182, 1.574, -11.403], [-11.834, -4.847, -11.498], [-10.856, -6.813, -11.508], [-2.481, -2.316, -11.164], [-9.122, 0.282, -11.081], [-2.038, 0.076, -11.094], [-7.68, -4.367, -11.025], [-13.958, -4.158, -11.325], [-4.043, 4.073, -11.132], [-8.51, -6.208, -9.94], [-4.861, -1.043, -10.152], [-7.368, -0.651, -10.01], [-13.085, -6.863, -9.968], [-5.86, 1.283, -9.831], [-9.374, -3.831, -9.651], [-6.095, -3.473, -9.785], [-1.028, 1.484, -9.609], [-3.397, 0.53, -9.333], [-10.492, -7.92, -9.636], [-11.033, -5.507, -9.391], [-4.049, 2.747, -9.202], [-14.187, -4.706, -8.957], [-2.113, 2.593, -7.76], [-7.735, -6.888, -7.763], [-3.748, 4.37, -7.799], [-3.86, -1.287, -7.814], [-7.67, -1.265, -7.707], [-5.796, -2.65, -7.636], [-9.558, -2.644, -7.654], [-5.875, 2.676, -7.848], [-11.57, -6.938, -7.598], [-9.606, -8.307, -7.539], [-9.621, -4.08, -5.781], [-5.79, -4.08, -5.768], [-5.772, 1.421, -5.82], [-1.984, 1.352, -5.77], [-13.494, -4.164, -5.654], [-7.69, 0.061, -5.77], [-3.893, -0.018, -5.8], [-3.902, 5.429, -5.73], [-11.547, -5.459, -5.758], [-7.707, -5.468, -5.83], [-7.693, -1.36, -3.846], [-3.846, -1.36, -3.846], [-3.846, 4.08, -3.846], [-11.539, -6.8, -3.846], [-7.693, -6.8, -3.846], [-5.77, 2.72, -3.846], [-1.923, 2.72, -3.846], [-9.616, -8.159, -3.846], [-9.616, -2.72, -3.846], [-5.77, -2.72, -3.846], [-5.77, 1.36, -1.923], [-1.923, 1.36, -1.923], [-13.462, -4.08, -1.923], [-9.616, -4.08, -1.923], [-5.77, -4.08, -1.923], [-3.846, 5.44, -1.923], [-11.539, -5.44, -1.923], [-7.693, -5.44, -1.923], [-7.693, 0.0, -1.923], [-3.846, 0.0, -1.923], [-3.846, 4.08, 0.0], [-11.539, -6.8, 0.0], [-7.693, -6.8, 0.0], [-7.693, -1.36, 0.0], [-3.846, -1.36, 0.0], [-9.616, -8.159, 0.0], [-9.616, -2.72, 0.0], [-5.77, -2.72, 0.0], [-5.77, 2.72, 0.0], [-1.923, 2.72, 0.0], [-13.462, -4.08, 1.923], [-9.616, -4.08, 1.923], [-5.77, -4.08, 1.923], [-5.77, 1.36, 1.923], [-1.923, 1.36, 1.923], [-7.693, -5.44, 1.923], [-7.693, 0.0, 1.923], [-3.846, 0.0, 1.923], [-3.846, 5.44, 1.923], [-11.539, -5.44, 1.923], [-7.693, -6.8, 3.846], [-7.693, -1.36, 3.846], [-3.846, -1.36, 3.846], [-3.846, 4.08, 3.846], [-11.539, -6.8, 3.846], [-5.77, -2.72, 3.846], [-5.77, 2.72, 3.846], [-13.462, -8.159, 3.846], [-9.616, -8.159, 3.846], [-9.616, -2.72, 3.846], [-5.771, -4.068, 5.836], [-5.804, 1.345, 5.76], [-1.912, 1.333, 5.702], [-13.436, -4.095, 5.777], [-9.628, -4.079, 5.738], [-3.851, 0.03, 5.733], [-3.835, 5.427, 5.767], [-11.523, -5.445, 5.734], [-7.713, -5.426, 5.777], [-7.713, -0.025, 5.849], [-9.635, -2.714, 7.626], [-11.516, -6.838, 7.606], [-3.894, 3.97, 7.62], [-13.439, -8.17, 7.569], [-3.832, -1.312, 7.635], [-9.619, -8.2, 7.711], [-5.832, 2.658, 7.699], [-5.734, -2.672, 7.776], [-7.682, -6.759, 7.72], [-7.718, -1.393, 7.829], [-11.447, -5.483, 9.508], [-1.852, 1.347, 9.457], [-3.843, 5.208, 9.598], [-9.689, -3.838, 9.671], [-13.454, -4.3, 9.625], [-5.779, 1.288, 9.634], [-3.86, -0.213, 9.723], [-7.786, -5.309, 9.624], [-8.668, -7.566, 9.822], [-5.412, -3.244, 10.082], [-8.239, -1.035, 10.189], [-3.794, 1.848, 10.697], [-6.042, -5.169, 10.998], [-10.499, -6.894, 11.155], [-13.33, -7.764, 11.142], [-7.521, -2.988, 11.207], [-7.447, 0.995, 11.127], [-10.064, -2.322, 11.349], [-4.004, -1.872, 11.358], [-9.752, -8.967, 11.696], [-3.721, 4.146, 11.695], [-11.947, -9.911, 11.722], [-8.155, -6.563, 11.751], [-12.422, -5.782, 11.903], [-5.692, 2.555, 11.825], [-6.192, -1.221, 11.846], [-3.982, 0.193, 12.323], [-11.487, -3.804, 12.691], [-2.39, 1.673, 12.745], [-11.691, -7.954, 12.844], [-5.104, -3.806, 12.81], [-7.392, -4.86, 12.976], [-8.419, -0.853, 12.978], [-9.034, -3.357, 13.114], [-6.01, 0.624, 13.278], [-1.716, -0.693, 13.321], [-10.017, -5.897, 13.382], [-14.636, -4.937, 13.537], [-4.486, 2.567, 13.865], [-6.901, -2.707, 13.892], [-9.428, -8.258, 14.009], [-11.005, -1.678, 14.053], [-13.689, -7.092, 14.05], [-4.698, -1.6, 14.078], [-12.346, -5.062, 14.501], [-3.502, 0.469, 14.66], [-5.809, -5.041, 14.766], [-1.154, 1.482, 14.779], [-7.612, 1.57, 14.789], [-10.193, -3.918, 14.953], [-11.38, -7.28, 15.215], [-8.818, -1.921, 15.318], [-2.514, -1.881, 15.289], [-4.116, 4.634, 15.391], [-9.113, -6.254, 15.6], [-6.724, -0.737, 15.28], [-5.414, 1.283, 15.919], [-10.426, -9.566, 15.894], [-7.851, -4.207, 15.838], [-3.116, 2.464, 16.024], [-12.02, -3.002, 16.159], [-5.65, -2.941, 16.082], [-13.322, -6.365, 16.486], [-6.827, -6.394, 16.616], [-4.412, -0.913, 16.599], [-11.064, -5.264, 16.777], [-8.479, 0.218, 16.854], [-2.123, 0.226, 16.729], [-12.357, -8.553, 17.139], [-9.718, -3.155, 17.298], [-3.417, -3.141, 17.262], [-5.02, 3.369, 17.38], [-10.08, -7.511, 17.415], [-7.517, -2.085, 17.417], [-15.255, -5.424, 17.813], [-8.778, -5.383, 17.946], [-6.286, -0.013, 17.957], [-12.979, -4.363, 18.036], [-6.575, -4.377, 18.086], [-4.054, 1.101, 18.032], [-2.734, 3.206, 18.445], [-11.647, -2.23, 18.536], [-5.336, -2.299, 18.625], [-11.998, -6.528, 18.701], [-9.334, -1.137, 18.827], [-3.047, -1.109, 18.712], [-10.698, -4.483, 19.22], [-8.172, 0.921, 19.363], [-1.778, 0.953, 19.147], [-8.338, -3.309, 19.486], [-5.938, 2.11, 19.383], [-11.055, -8.791, 19.265], [-9.694, -6.668, 19.828], [-7.034, -1.288, 20.216], [-4.591, 4.188, 19.813], [-13.927, -5.598, 19.927], [-7.396, -5.661, 20.047], [-4.886, -0.164, 19.985]]}}, {"contact_face": "(110)", "contact_strains_percent": [0.4, -3.5], "area_angstrom2": 83.7, "formula": "Mo18Ni74Si110", "electron_barrier_eV": 0.57, "hole_barrier_eV": 0.55, "interface_energy_J_per_m2": -0.13, "rough_electron_barriers_at_the_semiconductors_upper_and_lower_faces_from_the_field_in_its_middle_eV": [0.49, 0.64], "depth_of_the_deepest_atom_whose_bonding_differs_from_the_bulks_angstrom": 4.1, "k_mesh": [4, 4, 1], "largest_force_eV_per_angstrom": 0.074, "relaxation_settled": true, "thickest_mixed_layer_angstrom": 2.4, "contact_atoms": 92, "contact_atoms_over_3.6_angstrom_from_the_semiconductors": 39, "structure_from_the_learned_potential": {"lattice_angstrom": [[7.693, 0.0, 0.0], [0.0, 10.879, 0.0], [-1.023, 0.412, 37.364]], "species": ["Ni", "Ni", "Ni", "Ni", "Ni", "Ni", "Mo", "Mo", "Mo", "Mo", "Mo", "Mo", "Ni", "Ni", "Ni", "Ni", "Ni", "Ni", "Ni", "Ni", "Ni", "Ni", "Ni", "Ni", "Si", "Si", "Si", "Ni", "Ni", "Ni", "Si", "Si", "Si", "Si", "Si", "Si", "Ni", "Ni", "Si", "Si", "Si", "Si", "Si", "Si", "Ni", "Si", "Si", "Si", "Si", "Si", "Si", "Si", "Si", "Si", "Si", "Si", "Si", "Si", "Si", "Si", "Si", "Si", "Si", "Si", "Si", "Si", "Si", "Si", "Si", "Si", "Si", "Si", "Si", "Si", "Si", "Si", "Si", "Si", "Si", "Si", "Si", "Si", "Si", "Si", "Si", "Si", "Si", "Si", "Si", "Si", "Si", "Si", "Si", "Si", "Si", "Si", "Si", "Si", "Si", "Si", "Si", "Si", "Si", "Si", "Si", "Si", "Si", "Si", "Si", "Si", "Si", "Si", "Si", "Si", "Si", "Si", "Si", "Si", "Si", "Si", "Si", "Si", "Si", "Si", "Si", "Si", "Si", "Si", "Si", "Si", "Si", "Si", "Si", "Si", "Ni", "Ni", "Si", "Si", "Si", "Si", "Si", "Si", "Ni", "Ni", "Ni", "Ni", "Ni", "Ni", "Ni", "Ni", "Ni", "Ni", "Ni", "Ni", "Ni", "Ni", "Ni", "Ni", "Ni", "Ni", "Mo", "Mo", "Mo", "Mo", "Mo", "Mo", "Ni", "Ni", "Ni", "Ni", "Ni", "Ni", "Ni", "Ni", "Ni", "Ni", "Ni", "Ni", "Ni", "Ni", "Ni", "Ni", "Ni", "Ni", "Mo", "Mo", "Mo", "Mo", "Mo", "Mo", "Ni", "Ni", "Ni", "Ni", "Ni", "Ni", "Ni", "Ni", "Ni", "Ni", "Ni", "Ni"], "cartesian_positions_angstrom": [[0.519, 5.03, -15.299], [2.308, 7.975, -15.311], [5.667, 8.696, -15.316], [7.434, 0.71, -15.313], [3.086, 1.441, -15.288], [4.84, 4.344, -15.287], [6.141, 6.362, -14.629], [5.407, 1.974, -14.523], [0.976, 2.692, -14.542], [0.28, 9.235, -14.498], [3.642, 9.996, -14.491], [2.821, 5.628, -14.449], [5.983, 10.54, -13.651], [4.165, 7.662, -13.689], [1.559, 0.378, -13.625], [0.789, 6.856, -13.665], [6.688, 3.966, -13.637], [3.355, 3.291, -13.548], [2.16, 8.822, -12.934], [3.893, 1.008, -12.793], [4.73, 5.332, -12.81], [6.424, 8.19, -12.764], [7.227, 1.723, -12.551], [1.243, 4.494, -12.691], [1.875, 2.196, -12.122], [5.196, 2.916, -12.036], [6.972, 5.844, -12.246], [4.334, 9.584, -11.88], [2.624, 6.595, -11.922], [0.234, 10.025, -11.846], [2.367, 10.571, -11.52], [0.665, 7.837, -11.533], [5.963, 10.965, -11.447], [4.706, 7.38, -11.46], [3.152, 4.431, -11.476], [7.611, 3.456, -11.051], [5.761, 4.716, -10.644], [6.099, 1.821, -10.055], [2.096, 1.661, -9.724], [4.116, 11.092, -9.78], [0.148, 0.209, -9.76], [1.746, 6.706, -9.67], [7.593, 5.277, -9.356], [5.572, 6.7, -9.392], [4.011, 3.112, -9.812], [3.674, 5.346, -9.238], [5.773, 2.59, -7.844], [0.042, 9.633, -7.834], [1.936, 8.228, -7.837], [1.887, 2.692, -7.573], [3.878, 9.631, -7.837], [5.796, 8.273, -7.697], [7.633, 3.983, -7.474], [3.846, 3.917, -7.426], [5.797, 6.857, -5.785], [5.752, 1.34, -5.816], [1.943, 6.869, -5.836], [1.903, 1.28, -5.727], [-0.028, -0.034, -5.795], [0.02, 5.492, -5.713], [3.844, -0.031, -5.796], [3.869, 5.501, -5.718], [0.0, 9.519, -3.846], [0.0, 4.08, -3.846], [3.846, 9.519, -3.846], [3.846, 4.08, -3.846], [1.923, 2.72, -3.846], [1.923, 8.159, -3.846], [5.77, 2.72, -3.846], [5.77, 8.159, -3.846], [1.923, 1.36, -1.923], [1.923, 6.8, -1.923], [5.77, 1.36, -1.923], [5.77, 6.8, -1.923], [3.846, 5.44, -1.923], [3.846, 0.0, -1.923], [0.0, 5.44, -1.923], [0.0, 0.0, -1.923], [3.846, 4.08, 0.0], [3.846, 9.519, 0.0], [0.0, 4.08, 0.0], [0.0, 9.519, 0.0], [5.77, 8.159, 0.0], [5.77, 2.72, 0.0], [1.923, 8.159, 0.0], [1.923, 2.72, 0.0], [5.77, 6.8, 1.923], [5.77, 1.36, 1.923], [1.923, 6.8, 1.923], [1.923, 1.36, 1.923], [0.0, 0.0, 1.923], [0.0, 5.44, 1.923], [3.846, 0.0, 1.923], [3.846, 5.44, 1.923], [0.0, 9.519, 3.846], [0.0, 4.08, 3.846], [3.846, 9.519, 3.846], [3.846, 4.08, 3.846], [1.923, 2.72, 3.846], [1.923, 8.159, 3.846], [5.77, 2.72, 3.846], [5.77, 8.159, 3.846], [1.925, 1.354, 5.778], [1.92, 6.808, 5.779], [5.761, 1.361, 5.779], [5.768, 6.793, 5.767], [3.835, 5.43, 5.777], [3.845, 0.005, 5.768], [0.002, 5.426, 5.764], [-0.005, 0.014, 5.765], [-0.002, 4.001, 7.643], [5.773, 8.218, 7.645], [1.925, 8.223, 7.677], [3.815, 4.043, 7.691], [0.002, 9.57, 7.706], [3.857, 9.563, 7.714], [5.735, 2.689, 7.732], [1.918, 2.647, 7.75], [0.011, 5.46, 9.438], [5.784, 6.755, 9.455], [3.821, 5.499, 9.525], [1.892, 6.822, 9.542], [7.668, 0.025, 9.684], [5.735, 1.365, 9.734], [3.876, 10.821, 9.74], [1.942, 1.294, 9.757], [7.68, 4.235, 11.41], [5.666, 3.006, 11.492], [3.744, 4.336, 11.545], [5.91, 7.757, 11.536], [1.874, 2.902, 11.518], [1.952, 7.969, 11.591], [3.943, 9.324, 11.587], [7.628, 9.536, 11.589], [1.261, 0.808, 12.24], [5.155, 0.883, 12.24], [0.416, 5.599, 13.268], [3.931, 5.942, 13.338], [3.193, 1.572, 13.372], [6.79, 2.038, 13.4], [1.532, 9.524, 13.467], [5.674, 9.016, 13.51], [6.077, 6.68, 13.627], [4.551, 3.442, 13.645], [7.154, 10.655, 13.651], [3.696, 10.199, 13.716], [1.937, 7.166, 13.722], [1.17, 2.799, 13.78], [2.368, 4.808, 14.573], [6.814, 4.116, 14.579], [7.605, 8.405, 14.72], [4.149, 7.832, 14.725], [5.083, 1.15, 14.725], [1.655, 0.53, 14.744], [4.751, 5.368, 15.419], [0.332, 6.113, 15.476], [3.0, 2.509, 15.492], [2.196, 9.015, 15.562], [7.342, 1.733, 15.556], [5.534, 9.759, 15.594], [5.289, 3.074, 16.281], [2.685, 6.642, 16.288], [0.93, 3.751, 16.279], [6.025, 7.365, 16.312], [0.156, 10.287, 16.358], [3.505, 0.141, 16.359], [3.233, 4.341, 17.111], [6.58, 5.025, 17.122], [1.485, 1.414, 17.145], [0.659, 7.942, 17.144], [4.02, 8.644, 17.167], [5.808, 0.731, 17.167], [7.145, 2.67, 17.949], [2.016, 9.902, 17.972], [4.56, 6.269, 17.934], [3.756, 2.033, 17.95], [6.307, 9.262, 17.971], [1.169, 5.631, 17.94], [1.724, 3.273, 18.768], [4.294, 10.526, 18.782], [6.845, 6.89, 18.768], [7.659, 0.338, 18.778], [2.511, 7.572, 18.767], [5.083, 3.958, 18.757], [2.267, 0.923, 19.601], [4.82, 8.16, 19.596], [7.396, 4.542, 19.597], [3.026, 5.24, 19.584], [5.612, 1.631, 19.592], [0.486, 8.876, 19.596], [0.224, 2.207, 20.414], [2.784, 9.464, 20.422], [5.334, 5.819, 20.394], [3.566, 2.903, 20.421], [6.153, 10.145, 20.411], [1.003, 6.513, 20.426], [1.552, 4.158, 21.273], [4.135, 0.527, 21.222], [6.71, 7.772, 21.226], [5.831, 3.52, 21.213], [0.739, 10.77, 21.256], [3.251, 7.134, 21.208]]}, "structure_relaxed_in_r2scan": {"lattice_angstrom": [[7.693, 0.0, 0.0], [0.0, 10.879, 0.0], [-1.005, 0.402, 37.387]], "species": ["Ni", "Ni", "Ni", "Ni", "Ni", "Ni", "Mo", "Mo", "Mo", "Mo", "Mo", "Mo", "Ni", "Ni", "Ni", "Ni", "Ni", "Ni", "Ni", "Ni", "Ni", "Ni", "Ni", "Ni", "Si", "Si", "Si", "Ni", "Ni", "Ni", "Si", "Si", "Si", "Si", "Si", "Si", "Ni", "Ni", "Si", "Si", "Si", "Si", "Si", "Si", "Ni", "Si", "Si", "Si", "Si", "Si", "Si", "Si", "Si", "Si", "Si", "Si", "Si", "Si", "Si", "Si", "Si", "Si", "Si", "Si", "Si", "Si", "Si", "Si", "Si", "Si", "Si", "Si", "Si", "Si", "Si", "Si", "Si", "Si", "Si", "Si", "Si", "Si", "Si", "Si", "Si", "Si", "Si", "Si", "Si", "Si", "Si", "Si", "Si", "Si", "Si", "Si", "Si", "Si", "Si", "Si", "Si", "Si", "Si", "Si", "Si", "Si", "Si", "Si", "Si", "Si", "Si", "Si", "Si", "Si", "Si", "Si", "Si", "Si", "Si", "Si", "Si", "Si", "Si", "Si", "Si", "Si", "Si", "Si", "Si", "Si", "Si", "Si", "Si", "Si", "Ni", "Ni", "Si", "Si", "Si", "Si", "Si", "Si", "Ni", "Ni", "Ni", "Ni", "Ni", "Ni", "Ni", "Ni", "Ni", "Ni", "Ni", "Ni", "Ni", "Ni", "Ni", "Ni", "Ni", "Ni", "Mo", "Mo", "Mo", "Mo", "Mo", "Mo", "Ni", "Ni", "Ni", "Ni", "Ni", "Ni", "Ni", "Ni", "Ni", "Ni", "Ni", "Ni", "Ni", "Ni", "Ni", "Ni", "Ni", "Ni", "Mo", "Mo", "Mo", "Mo", "Mo", "Mo", "Ni", "Ni", "Ni", "Ni", "Ni", "Ni", "Ni", "Ni", "Ni", "Ni", "Ni", "Ni"], "cartesian_positions_angstrom": [[0.52, 5.045, -15.311], [2.302, 8.012, -15.335], [5.681, 8.714, -15.336], [7.429, 0.74, -15.322], [3.081, 1.467, -15.305], [4.837, 4.357, -15.286], [6.139, 6.38, -14.657], [5.4, 2.008, -14.522], [0.972, 2.709, -14.549], [0.272, 9.269, -14.514], [3.638, 10.01, -14.527], [2.814, 5.668, -14.463], [5.986, 10.579, -13.656], [4.178, 7.685, -13.725], [1.557, 0.416, -13.627], [0.774, 6.885, -13.694], [6.688, 4.01, -13.609], [3.339, 3.32, -13.53], [2.168, 8.835, -12.956], [3.861, 1.04, -12.832], [4.731, 5.355, -12.811], [6.422, 8.224, -12.754], [7.214, 1.746, -12.552], [1.231, 4.522, -12.702], [1.845, 2.213, -12.084], [5.184, 2.9, -12.023], [6.939, 5.914, -12.246], [4.36, 9.623, -11.919], [2.615, 6.614, -11.965], [0.274, 10.024, -11.848], [2.396, 10.576, -11.533], [0.662, 7.834, -11.557], [6.002, 10.962, -11.44], [4.678, 7.422, -11.475], [3.134, 4.473, -11.485], [7.557, 3.47, -11.081], [5.723, 4.74, -10.636], [6.073, 1.787, -10.026], [2.104, 1.603, -9.705], [4.143, 11.066, -9.788], [0.142, 0.194, -9.74], [1.753, 6.691, -9.702], [7.58, 5.285, -9.377], [5.533, 6.696, -9.406], [3.998, 3.101, -9.868], [3.651, 5.312, -9.197], [5.79, 2.566, -7.854], [0.048, 9.611, -7.828], [1.952, 8.212, -7.849], [1.885, 2.684, -7.569], [3.895, 9.622, -7.833], [5.805, 8.244, -7.68], [7.627, 3.982, -7.489], [3.851, 3.885, -7.412], [5.804, 6.839, -5.775], [5.757, 1.345, -5.817], [1.957, 6.866, -5.844], [1.9, 1.273, -5.721], [-0.03, -0.046, -5.791], [0.034, 5.486, -5.721], [3.851, -0.032, -5.794], [3.876, 5.487, -5.714], [0.0, 9.519, -3.846], [0.0, 4.08, -3.846], [3.846, 9.519, -3.846], [3.846, 4.08, -3.846], [1.923, 2.72, -3.846], [1.923, 8.159, -3.846], [5.77, 2.72, -3.846], [5.77, 8.159, -3.846], [1.923, 1.36, -1.923], [1.923, 6.8, -1.923], [5.77, 1.36, -1.923], [5.77, 6.8, -1.923], [3.846, 5.44, -1.923], [3.846, 0.0, -1.923], [0.0, 5.44, -1.923], [0.0, 0.0, -1.923], [3.846, 4.08, 0.0], [3.846, 9.519, 0.0], [0.0, 4.08, 0.0], [0.0, 9.519, 0.0], [5.77, 8.159, 0.0], [5.77, 2.72, 0.0], [1.923, 8.159, 0.0], [1.923, 2.72, 0.0], [5.77, 6.8, 1.923], [5.77, 1.36, 1.923], [1.923, 6.8, 1.923], [1.923, 1.36, 1.923], [0.0, 0.0, 1.923], [0.0, 5.44, 1.923], [3.846, 0.0, 1.923], [3.846, 5.44, 1.923], [0.0, 9.519, 3.846], [0.0, 4.08, 3.846], [3.846, 9.519, 3.846], [3.846, 4.08, 3.846], [1.923, 2.72, 3.846], [1.923, 8.159, 3.846], [5.77, 2.72, 3.846], [5.77, 8.159, 3.846], [1.922, 1.357, 5.774], [1.917, 6.808, 5.779], [5.756, 1.362, 5.775], [5.765, 6.788, 5.765], [3.833, 5.43, 5.781], [3.839, 0.005, 5.764], [0.002, 5.424, 5.764], [-0.008, 0.014, 5.761], [-0.004, 3.992, 7.636], [5.757, 8.215, 7.636], [1.916, 8.22, 7.673], [3.812, 4.045, 7.701], [-0.015, 9.568, 7.696], [3.845, 9.565, 7.706], [5.731, 2.686, 7.728], [1.921, 2.64, 7.751], [-0.009, 5.462, 9.423], [5.764, 6.76, 9.45], [3.807, 5.486, 9.558], [1.876, 6.823, 9.541], [7.656, 0.02, 9.659], [5.726, 1.378, 9.723], [3.876, 10.81, 9.726], [1.938, 1.294, 9.746], [7.667, 4.24, 11.388], [5.658, 2.994, 11.495], [3.705, 4.309, 11.589], [5.918, 7.735, 11.543], [1.837, 2.872, 11.52], [1.948, 7.964, 11.594], [3.948, 9.317, 11.577], [7.627, 9.561, 11.582], [1.31, 0.776, 12.313], [5.176, 0.856, 12.276], [0.41, 5.588, 13.268], [3.924, 5.966, 13.358], [3.215, 1.575, 13.41], [6.808, 2.041, 13.41], [1.514, 9.515, 13.5], [5.662, 9.018, 13.519], [6.056, 6.695, 13.63], [4.545, 3.442, 13.644], [7.15, 10.636, 13.662], [3.678, 10.192, 13.698], [1.931, 7.163, 13.718], [1.18, 2.787, 13.824], [2.374, 4.794, 14.552], [6.814, 4.119, 14.592], [7.611, 8.395, 14.731], [4.144, 7.853, 14.745], [5.098, 1.144, 14.729], [1.663, 0.525, 14.771], [4.765, 5.388, 15.432], [0.358, 6.113, 15.48], [3.028, 2.514, 15.507], [2.202, 9.025, 15.581], [7.351, 1.739, 15.572], [5.547, 9.76, 15.608], [5.297, 3.082, 16.304], [2.686, 6.65, 16.299], [0.945, 3.746, 16.29], [6.043, 7.363, 16.338], [0.159, 10.299, 16.383], [3.524, 0.135, 16.373], [3.23, 4.348, 17.115], [6.595, 5.017, 17.128], [1.505, 1.402, 17.159], [0.652, 7.955, 17.159], [4.025, 8.63, 17.176], [5.811, 0.747, 17.187], [7.169, 2.671, 17.963], [2.033, 9.904, 17.987], [4.57, 6.263, 17.944], [3.759, 2.044, 17.966], [6.305, 9.276, 17.985], [1.169, 5.637, 17.945], [1.735, 3.284, 18.779], [4.302, 10.541, 18.798], [6.852, 6.901, 18.779], [7.683, 0.342, 18.794], [2.525, 7.569, 18.772], [5.105, 3.957, 18.766], [2.284, 0.935, 19.62], [4.83, 8.166, 19.605], [7.406, 4.547, 19.615], [3.039, 5.245, 19.589], [5.627, 1.636, 19.602], [0.495, 8.883, 19.603], [0.227, 2.225, 20.425], [2.791, 9.478, 20.432], [5.335, 5.824, 20.402], [3.586, 2.905, 20.434], [6.167, 10.146, 20.423], [1.016, 6.508, 20.438], [1.576, 4.169, 21.293], [4.163, 0.543, 21.244], [6.733, 7.78, 21.225], [5.848, 3.535, 21.229], [0.746, 10.789, 21.26], [3.262, 7.145, 21.213]]}}, {"contact_face": "(110)", "contact_strains_percent": [6.5, 2.4], "area_angstrom2": 62.8, "formula": "Mo16Ni63Si78", "electron_barrier_eV": 0.35, "hole_barrier_eV": 0.76, "interface_energy_J_per_m2": -0.69, "rough_electron_barriers_at_the_semiconductors_upper_and_lower_faces_from_the_field_in_its_middle_eV": [0.21, 0.5], "depth_of_the_deepest_atom_whose_bonding_differs_from_the_bulks_angstrom": 5.8, "k_mesh": [4, 4, 1], "largest_force_eV_per_angstrom": 0.059, "relaxation_settled": true, "thickest_mixed_layer_angstrom": 4.9, "contact_atoms": 79, "contact_atoms_over_3.6_angstrom_from_the_semiconductors": 38, "structure_from_the_learned_potential": {"lattice_angstrom": [[3.846, 5.44, 0.0], [-7.693, 5.44, 0.0], [-1.618, 1.069, 37.784]], "species": ["Ni", "Ni", "Ni", "Ni", "Mo", "Mo", "Mo", "Mo", "Ni", "Ni", "Ni", "Ni", "Ni", "Ni", "Si", "Ni", "Si", "Si", "Si", "Si", "Ni", "Ni", "Ni", "Ni", "Ni", "Si", "Ni", "Ni", "Si", "Si", "Si", "Si", "Si", "Si", "Si", "Si", "Si", "Si", "Si", "Si", "Si", "Si", "Si", "Si", "Si", "Si", "Si", "Si", "Si", "Si", "Si", "Si", "Si", "Si", "Si", "Si", "Si", "Si", "Si", "Si", "Si", "Si", "Si", "Si", "Si", "Si", "Si", "Si", "Si", "Si", "Si", "Si", "Si", "Si", "Si", "Si", "Si", "Si", "Si", "Si", "Si", "Si", "Si", "Si", "Si", "Si", "Si", "Si", "Ni", "Si", "Si", "Ni", "Si", "Si", "Si", "Si", "Ni", "Si", "Ni", "Si", "Ni", "Ni", "Si", "Ni", "Si", "Si", "Ni", "Ni", "Si", "Ni", "Ni", "Ni", "Ni", "Mo", "Mo", "Mo", "Mo", "Ni", "Ni", "Ni", "Ni", "Ni", "Ni", "Ni", "Ni", "Ni", "Ni", "Ni", "Ni", "Mo", "Mo", "Mo", "Mo", "Ni", "Ni", "Ni", "Ni", "Ni", "Ni", "Ni", "Ni", "Ni", "Ni", "Ni", "Ni", "Mo", "Mo", "Mo", "Mo", "Ni", "Ni", "Ni", "Ni", "Ni", "Ni", "Ni", "Ni"], "cartesian_positions_angstrom": [[0.525, 1.85, -15.363], [-4.108, 9.088, -15.385], [-3.273, 4.398, -15.338], [-0.376, 6.271, -15.269], [-5.717, 5.059, -14.666], [-2.197, 2.173, -14.474], [-2.83, 6.775, -14.459], [1.208, 4.309, -14.321], [3.394, 5.599, -13.995], [-5.201, 7.512, -13.893], [-0.715, 8.408, -13.849], [-1.398, 4.544, -13.654], [-3.317, 8.966, -13.15], [-0.13, 2.43, -13.087], [-3.563, 4.82, -12.907], [0.031, 6.36, -12.821], [-6.392, 6.159, -12.492], [2.189, 6.292, -12.276], [-1.918, 7.508, -12.189], [0.044, 4.236, -11.764], [-2.179, 3.041, -11.681], [1.834, 2.815, -11.698], [-5.516, 4.328, -11.434], [-4.151, 6.462, -11.147], [-1.815, 5.494, -11.116], [-3.861, 8.917, -10.979], [-0.429, 7.651, -10.506], [2.011, 4.919, -10.495], [-3.591, 4.409, -10.147], [-2.084, 1.654, -9.828], [-5.918, 7.083, -9.81], [-2.5, 7.228, -9.72], [-0.084, 5.502, -9.632], [-7.54, 5.398, -9.54], [-3.823, 4.013, -7.796], [1.931, 2.782, -7.722], [-1.882, 2.696, -7.7], [-0.022, 4.139, -7.696], [-1.966, 8.162, -7.627], [-3.83, 9.579, -7.581], [-1.933, 6.765, -5.752], [-5.754, 6.822, -5.8], [-1.916, 1.368, -5.766], [-3.854, 5.412, -5.835], [0.007, 0.051, -5.701], [0.009, 5.452, -5.756], [-3.846, 4.08, -3.846], [-3.846, 9.519, -3.846], [0.0, 4.08, -3.846], [-1.923, 8.159, -3.846], [1.923, 2.72, -3.846], [-1.923, 2.72, -3.846], [-1.923, 6.8, -1.923], [-5.77, 6.8, -1.923], [-1.923, 1.36, -1.923], [-3.846, 5.44, -1.923], [0.0, 0.0, -1.923], [0.0, 5.44, -1.923], [-3.846, 4.08, 0.0], [-3.846, 9.519, 0.0], [0.0, 4.08, 0.0], [-1.923, 8.159, 0.0], [1.923, 2.72, 0.0], [-1.923, 2.72, 0.0], [-1.923, 6.8, 1.923], [-5.77, 6.8, 1.923], [-1.923, 1.36, 1.923], [-3.846, 5.44, 1.923], [0.0, 0.0, 1.923], [0.0, 5.44, 1.923], [-3.846, 4.08, 3.846], [-3.846, 9.519, 3.846], [0.0, 4.08, 3.846], [-1.923, 8.159, 3.846], [1.923, 2.72, 3.846], [-1.923, 2.72, 3.846], [-1.906, 6.817, 5.781], [-5.808, 6.757, 5.756], [-1.911, 1.39, 5.782], [-3.82, 5.446, 5.768], [-0.032, -0.034, 5.754], [0.018, 5.478, 5.767], [-3.964, 9.427, 7.622], [-1.977, 2.807, 7.666], [1.783, 2.693, 7.669], [-1.961, 8.142, 7.758], [-0.057, 4.192, 7.746], [-3.912, 4.13, 7.819], [-4.32, 6.439, 7.843], [3.53, 5.448, 9.388], [-5.845, 6.44, 9.494], [0.088, 2.548, 9.505], [-2.094, 1.558, 9.64], [-1.511, 6.885, 9.695], [-3.58, 5.429, 9.834], [0.199, 4.992, 9.983], [-5.054, 3.663, 10.382], [1.6, 2.627, 11.262], [0.237, 7.275, 11.295], [-3.192, 9.973, 11.332], [-1.696, 5.23, 11.298], [2.17, 4.942, 11.334], [-1.146, 2.839, 11.57], [-5.061, 5.911, 11.565], [-2.125, 7.707, 11.949], [-3.717, 4.018, 12.388], [0.287, 1.052, 12.479], [-4.248, 8.272, 12.502], [0.228, 5.375, 12.631], [-2.029, 1.484, 13.216], [-3.064, 6.116, 13.227], [-5.981, 4.26, 13.305], [1.032, 3.35, 13.294], [-1.528, 4.011, 13.872], [-0.704, 7.47, 13.978], [3.078, 4.832, 14.025], [-5.413, 6.676, 14.086], [-3.26, 8.083, 14.792], [-4.028, 4.488, 14.802], [-0.156, 1.832, 14.806], [0.643, 5.3, 14.859], [-1.934, 5.931, 15.519], [1.966, 3.227, 15.577], [-6.491, 5.069, 15.592], [-2.586, 2.361, 15.53], [-1.299, 8.351, 16.332], [2.586, 5.66, 16.331], [-4.381, 6.464, 16.329], [-0.561, 3.768, 16.31], [-3.004, 4.307, 17.086], [0.844, 1.635, 17.109], [-3.768, 8.922, 17.125], [0.061, 6.257, 17.08], [-2.402, 6.76, 17.858], [1.434, 4.104, 17.832], [-5.488, 4.889, 17.873], [-1.646, 2.195, 17.85], [-0.32, 8.19, 18.646], [3.544, 5.51, 18.62], [-4.854, 7.295, 18.648], [-0.99, 4.608, 18.623], [-3.536, 5.154, 19.455], [0.318, 2.508, 19.401], [-2.76, 8.703, 19.405], [1.073, 6.037, 19.39], [-1.435, 6.54, 20.181], [2.469, 3.893, 20.109], [-6.027, 5.719, 20.197], [-2.146, 3.077, 20.184], [-4.631, 3.533, 20.956], [-0.788, 0.923, 20.926], [-3.9, 7.129, 20.938], [-0.036, 4.51, 20.972], [-2.468, 4.961, 21.825], [1.325, 2.359, 21.631], [-3.267, 9.482, 21.689], [0.566, 6.869, 21.666]]}, "structure_relaxed_in_r2scan": {"lattice_angstrom": [[3.846, 5.44, 0.0], [-7.693, 5.44, 0.0], [-1.579, 1.073, 37.76]], "species": ["Ni", "Ni", "Ni", "Ni", "Mo", "Mo", "Mo", "Mo", "Ni", "Ni", "Ni", "Ni", "Ni", "Ni", "Si", "Ni", "Si", "Si", "Si", "Si", "Ni", "Ni", "Ni", "Ni", "Ni", "Si", "Ni", "Ni", "Si", "Si", "Si", "Si", "Si", "Si", "Si", "Si", "Si", "Si", "Si", "Si", "Si", "Si", "Si", "Si", "Si", "Si", "Si", "Si", "Si", "Si", "Si", "Si", "Si", "Si", "Si", "Si", "Si", "Si", "Si", "Si", "Si", "Si", "Si", "Si", "Si", "Si", "Si", "Si", "Si", "Si", "Si", "Si", "Si", "Si", "Si", "Si", "Si", "Si", "Si", "Si", "Si", "Si", "Si", "Si", "Si", "Si", "Si", "Si", "Ni", "Si", "Si", "Ni", "Si", "Si", "Si", "Si", "Ni", "Si", "Ni", "Si", "Ni", "Ni", "Si", "Ni", "Si", "Si", "Ni", "Ni", "Si", "Ni", "Ni", "Ni", "Ni", "Mo", "Mo", "Mo", "Mo", "Ni", "Ni", "Ni", "Ni", "Ni", "Ni", "Ni", "Ni", "Ni", "Ni", "Ni", "Ni", "Mo", "Mo", "Mo", "Mo", "Ni", "Ni", "Ni", "Ni", "Ni", "Ni", "Ni", "Ni", "Ni", "Ni", "Ni", "Ni", "Mo", "Mo", "Mo", "Mo", "Ni", "Ni", "Ni", "Ni", "Ni", "Ni", "Ni", "Ni"], "cartesian_positions_angstrom": [[0.47, 1.844, -15.336], [-4.139, 9.128, -15.37], [-3.296, 4.44, -15.323], [-0.403, 6.284, -15.262], [-5.761, 5.103, -14.652], [-2.207, 2.211, -14.44], [-2.865, 6.759, -14.352], [1.12, 4.323, -14.323], [3.314, 5.624, -13.913], [-5.26, 7.585, -13.87], [-0.744, 8.425, -13.882], [-1.402, 4.554, -13.622], [-3.275, 9.014, -13.166], [-0.162, 2.44, -13.021], [-3.588, 4.773, -12.886], [-0.011, 6.402, -12.823], [-6.429, 6.178, -12.483], [2.121, 6.333, -12.194], [-1.89, 7.609, -12.144], [0.054, 4.286, -11.75], [-2.241, 3.094, -11.683], [1.765, 2.812, -11.618], [-5.614, 4.414, -11.274], [-4.126, 6.506, -11.203], [-1.823, 5.516, -11.126], [-3.912, 8.904, -11.019], [-0.445, 7.686, -10.475], [2.033, 4.929, -10.427], [-3.604, 4.455, -10.133], [-2.126, 1.668, -9.816], [-5.904, 6.999, -9.801], [-2.508, 7.214, -9.718], [-0.084, 5.52, -9.627], [-7.456, 5.31, -9.556], [-3.796, 4.016, -7.782], [1.95, 2.73, -7.733], [-1.852, 2.69, -7.691], [0.006, 4.118, -7.701], [-1.927, 8.143, -7.631], [-3.814, 9.532, -7.577], [-1.921, 6.757, -5.747], [-5.752, 6.815, -5.79], [-1.909, 1.356, -5.763], [-3.847, 5.411, -5.825], [0.013, 0.035, -5.712], [0.018, 5.436, -5.761], [-3.846, 4.08, -3.846], [-3.846, 9.519, -3.846], [0.0, 4.08, -3.846], [-1.923, 8.159, -3.846], [1.923, 2.72, -3.846], [-1.923, 2.72, -3.846], [-1.923, 6.8, -1.923], [-5.77, 6.8, -1.923], [-1.923, 1.36, -1.923], [-3.846, 5.44, -1.923], [0.0, 0.0, -1.923], [0.0, 5.44, -1.923], [-3.846, 4.08, 0.0], [-3.846, 9.519, 0.0], [0.0, 4.08, 0.0], [-1.923, 8.159, 0.0], [1.923, 2.72, 0.0], [-1.923, 2.72, 0.0], [-1.923, 6.8, 1.923], [-5.77, 6.8, 1.923], [-1.923, 1.36, 1.923], [-3.846, 5.44, 1.923], [0.0, 0.0, 1.923], [0.0, 5.44, 1.923], [-3.846, 4.08, 3.846], [-3.846, 9.519, 3.846], [0.0, 4.08, 3.846], [-1.923, 8.159, 3.846], [1.923, 2.72, 3.846], [-1.923, 2.72, 3.846], [-1.908, 6.814, 5.767], [-5.79, 6.764, 5.752], [-1.901, 1.392, 5.786], [-3.808, 5.43, 5.754], [-0.014, -0.02, 5.745], [0.021, 5.481, 5.759], [-3.914, 9.45, 7.615], [-1.966, 2.804, 7.684], [1.827, 2.743, 7.637], [-1.929, 8.132, 7.728], [-0.041, 4.213, 7.739], [-3.901, 4.112, 7.814], [-4.398, 6.381, 7.778], [3.601, 5.481, 9.379], [-5.817, 6.527, 9.492], [0.123, 2.62, 9.509], [-2.0, 1.599, 9.703], [-1.566, 6.878, 9.685], [-3.632, 5.413, 9.813], [0.146, 4.992, 10.004], [-5.008, 3.61, 10.503], [1.619, 2.663, 11.27], [0.21, 7.078, 11.222], [-3.202, 9.975, 11.336], [-1.763, 5.264, 11.332], [2.161, 5.025, 11.276], [-1.005, 2.872, 11.663], [-5.062, 5.927, 11.56], [-2.2, 7.67, 11.949], [-3.712, 4.021, 12.433], [0.291, 1.039, 12.506], [-4.279, 8.284, 12.536], [0.26, 5.355, 12.69], [-2.006, 1.483, 13.21], [-3.103, 6.137, 13.28], [-6.017, 4.241, 13.298], [0.972, 3.307, 13.308], [-1.571, 4.031, 13.869], [-0.688, 7.45, 13.938], [3.045, 4.823, 14.035], [-5.438, 6.649, 14.108], [-3.286, 8.085, 14.826], [-4.091, 4.49, 14.831], [-0.174, 1.808, 14.855], [0.642, 5.256, 14.906], [-1.953, 5.93, 15.53], [1.928, 3.193, 15.587], [-6.507, 5.032, 15.584], [-2.606, 2.342, 15.537], [-1.288, 8.342, 16.336], [2.587, 5.641, 16.354], [-4.388, 6.47, 16.346], [-0.575, 3.773, 16.336], [-2.987, 4.297, 17.084], [0.861, 1.599, 17.13], [-3.79, 8.93, 17.13], [0.043, 6.268, 17.088], [-2.394, 6.752, 17.88], [1.435, 4.083, 17.856], [-5.498, 4.893, 17.881], [-1.657, 2.196, 17.865], [-0.325, 8.208, 18.652], [3.536, 5.503, 18.633], [-4.847, 7.303, 18.654], [-0.991, 4.614, 18.642], [-3.525, 5.165, 19.442], [0.336, 2.515, 19.407], [-2.764, 8.726, 19.403], [1.067, 6.055, 19.391], [-1.4, 6.554, 20.188], [2.487, 3.888, 20.123], [-6.037, 5.742, 20.208], [-2.165, 3.102, 20.184], [-4.625, 3.549, 20.966], [-0.777, 0.944, 20.916], [-3.898, 7.153, 20.95], [-0.049, 4.53, 20.981], [-2.471, 4.997, 21.823], [1.378, 2.393, 21.664], [-3.29, 9.522, 21.69], [0.601, 6.895, 21.687]]}}], "notes_on_the_results": {"notes": ["in all of its cells the two crystals have mixed, so the interface isn't abrupt: the barrier there is that of the mixed layer found, and not of the contact's own crystal and face, and the interface energy includes the heat of that reaction, as far as this thin cell and short search let it go", "the search could add or remove atoms at the chemical potentials given, as if from a reservoir, and the interface energy includes what that gained; had the two crystals been their only source, with pure elements left over, the same cells would give −0.25 J/m², or less if those elements reacted in turn"]}, "run_times": ["structure search with the learned potential PET-MAD, 7 runs (157 to 287 atoms): 803 to 1,735 s each on 16 vCPUs (AMD EPYC, Intel Xeon).", "r²SCAN relaxation in our DFT code, 4 runs (157 to 239 atoms): 244 to 1,407 s each on 16 vCPUs (AMD EPYC, Intel Xeon).", "r²SCAN single point in our DFT code (235 atoms): 421 s on 60 vCPUs (AMD EPYC).", "r²SCAN single point in our DFT code, 2 runs (202 to 239 atoms): 129 to 193 s each on 60 vCPUs (AMD EPYC).", "r²SCAN single point in our DFT code (157 atoms): 267 s on 16 vCPUs (AMD EPYC)."]}